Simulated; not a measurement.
{"formula": "RbLiS", "space_group": "P4/nmm", "property": "relaxed structure and formation energy", "method": {"name": "r²SCAN", "program": "dft", "known_error": "On compounds other than oxides and halides in our tests, it missed measured formation enthalpies by 0.06 eV per atom and volumes by 1.6% on average. Its competing phases and elements may have used one too. Put on one zero, their energies agreed within 0.13 meV per atom in nine of ten, but about one magnetic run in fifty ended in another state."}, "notes": ["A learned potential took the relaxation's first steps, and DFT finished it. No distortion of lower symmetry was looked for, except any that an order of spins or orbitals brings, so the crystal may be unstable against one.", "The hull is built from a list of measured and predicted phases of these elements, in the same method. Most of those were relaxed by a learned potential and then loosely by DFT, which in a few left the potential's cell as it was.", "The formation energy is relative to bcc Rb, bcc Li and orthorhombic S₈.", "The gap in r²SCAN is typically 20 to 30% too narrow, by our tests."], "caution": "Some of these results are doubtful; see the notes after them.", "structure": {"origin_choice": 2, "cell": {"a": 4.41, "c": 7.266}, "sites": [["Rb", "2c", 0.25, 0.25, 0.3407], ["Li", "2a", 0.75, 0.25, 0], ["S", "2c", 0.25, 0.25, 0.8247]], "relaxed_in": "r²SCAN", "before_relaxation": {"source": "a measured one from the Crystallography Open Database", "space_group": "P4/nmm", "origin_choice": 2, "cell": {"a": 4.424, "c": 7.255}, "sites": [["Rb", "2c", 0.25, 0.25, 0.3424], ["Li", "2a", 0.75, 0.25, 0], ["S", "2c", 0.25, 0.25, 0.8202]]}}, "values": {"formation_energy_eV_per_atom": -1.39, "energy_above_hull_meV_per_atom": 0, "cohesive_energy_eV_per_atom": 3.15, "band_gap_eV": 3.42, "gap_is_direct": false, "least_direct_gap_eV": 3.49, "density_g_per_cm3": 2.93, "volume_Å3_per_atom": 23.55, "magnetic_order": "none", "dimensions_of_bonding": 3, "is_polar": false, "nearest_neighbours_Å": {"Li–S": 2.55, "Rb–Li": 3.32}, "neighbours": {"Rb": "4 Li at 3.32 Å, 6 S (4 at 3.34, 1 at 3.52 and 1 at 3.75 Å) and 4 Rb at 3.88 Å", "Li": "4 S at 2.55 Å, 4 Li at 3.12 Å and 4 Rb at 3.32 Å [LiS₄ tetrahedron, angles 104 to 120°]", "S": "4 Li at 2.55 Å and 5 Rb (4 at 3.34 and 1 at 3.52 Å)"}, "lowest_mixture_of_other_formulas": [{"formula": "Li2S", "space_group": "Fm-3m", "share_of_atoms": 0.5, "formation_energy_eV_per_atom": -1.511, "structure_is_from": "the Materials Project"}, {"formula": "Rb2S", "space_group": "Fm-3m", "share_of_atoms": 0.5, "formation_energy_eV_per_atom": -1.212, "structure_is_from": "the Materials Project"}], "energy_above_that_mixture_meV_per_atom": -28}, "measured": ["Measured at an unlisted temperature: a = 4.424 Å and c = 7.255 Å (Zeitschrift für Naturforschung B 44, 893, 1989; COD 7223669). The relaxed volume is 0.5% smaller. In the measured cell, the relaxed fractional coordinates put every atom within 0.04 Å of its measured place.", "Measured: volume 23.67 Å³/atom (diffraction)."], "notes_on_the_results": {"notes": ["Through its 4 S, Li shares edges with 4 Li, and corners with 4 Li (Li–S–Li 120°). That count leaves out Rb.", "Learned potentials relaxed some other structures of this formula and put them higher, and DFT didn't calculate them, so one may still be lower. The nearest is in space group Pnma, and is estimated to lie about 20 meV per atom higher.", "The relaxed crystal is itself among the listed phases, one from the Materials Project, and the Materials Project or the COD lists a sample in its space group.", "No moments survive from a start with parallel spins.", "The band gap is indirect, from Z to Γ. The least direct gap lies at Γ."]}, "run_times": {"relaxation_and_ground_state": ["r²SCAN single point, 2 runs (6 atoms): 4 s (294 k-points) and 8 s (64 k-points, spin-polarised) on 4 vCPUs (AMD EPYC).", "r²SCAN relaxation (6 atoms, 64 k-points, 4 steps): 4 s on 4 vCPUs (AMD EPYC 9R45).", "r²SCAN single point with band energies, 2 runs (6 atoms, 64 k-points): 7 s (bands at 64 k-points) and 10 s (bands at 11 k-points) on 4 vCPUs.", "Together these used 2.2 vCPU-minutes."]}}